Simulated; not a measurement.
{"formula": "SiTe", "space_group": "Cm", "property": "phonon spectrum", "method": {"name": "harmonic phonons by finite displacements in r²SCAN+rVV10", "program": "Our DFT code for the forces and phonopy 4.13 for the interpolation, with our own scripts for the force constants and sums", "known_error": "In our tests of r²SCAN, 11 of 136 crystals with a measured structure had an imaginary mode, and in 7 crystals whose lowest mode was at 20i to 73i cm⁻¹, VASP's lay within 9 cm⁻¹ of it."}, "notes": ["The force constants are from frozen waves at 6 distinct wavevectors, on a superlattice that is at least 8 Å across.", "The LO–TO splitting is from Born charges and ε∞ found by perturbation theory in our DFT code with r²SCAN.", "The optical frequencies at Γ are without the shift of the longitudinal modes.", "The zone's boundary is listed only where a wave doubles the cell.", "The dispersion's lines are in the reciprocal axes of the conventional cell, and run from Γ up to the wave that doubles the primitive cell. A point with * is interpolated, which is least sure for the lowest branches, and can make a real mode imaginary. At ζ = 0 the longitudinal modes have their shift for that direction. On a superlattice under 10 Å across, a low mode with * can be off by half or more, as one was in our test of HfVGe.", "A negative frequency is an imaginary one.", "Wavevectors q are in the reciprocal axes of the conventional cell. After ≡ comes the shortest equivalent one.", "The values leave out spin–orbit coupling.", "The remaining notes are on the crystal's structure and ground state.", "Without spin–orbit coupling, a narrow gap in r²SCAN+rVV10 of a compound of Sb, Te, Hg or Tl can be too wide as well as too narrow."], "caution": "Some of these results are doubtful; see the notes after them.", "structure": {"cell": {"a": 4.872, "b": 13.994, "c": 4.088, "beta": 118.09}, "sites": [["Si", "2a", 0, 0, 0], ["Si", "2a", 0.2804, 0, 0.6528], ["Te", "4b", 0.1362, 0.3577, 0.7643]], "relaxed_in": "r²SCAN+rVV10", "starting_structure": "a calculated one from the Alexandria database"}, "values": {"has_imaginary_modes": true, "most_imaginary_frequency_cm-1": -36, "most_imaginary_at": "q = (1/2, 1/2, 0)", "highest_frequency_cm-1": 498, "optical_frequencies_at_gamma_cm-1": [43, 80, 106, 153, 263, 313, 362, 430, 488], "highest_longitudinal_frequency_at_gamma_cm-1": 491, "frequencies_at_zone_boundary_cm-1": {"q = (1/2, 1/2, 0)": [-36, -4, 29, 46, 94, 107, 111, 318, 319, 382, 405, 498], "q = (1, 0, 0) ≡ (0, 1, 0)": [-8, 34, 38, 41, 81, 102, 152, 264, 314, 363, 431, 488], "q = (0, 0, 1/2)": [50, 56, 65, 87, 94, 124, 240, 278, 318, 357, 417, 436], "q = (1, 0, 1/2) ≡ (0, 1, 1/2)": [52, 64, 71, 82, 92, 117, 239, 268, 318, 355, 419, 433], "q = (1/2, 1/2, 1/2)": [53, 60, 67, 87, 90, 123, 232, 289, 314, 368, 418, 430]}, "dispersion_cm-1": {"(ζ, 0, 0)": {"ζ = 0": [0, 0, 0, 43, 80, 106, 153, 289, 313, 362, 430, 491], "ζ = 1/4*": [8, 30, 46, 52, 72, 91, 139, 303, 316, 372, 419, 495], "ζ = 1/2*": [-36, -5, 28, 46, 95, 106, 111, 318, 319, 382, 405, 498], "ζ = 3/4*": [12, 29, 42, 55, 70, 99, 139, 296, 316, 372, 420, 494], "ζ = 1": [-8, 34, 38, 41, 81, 102, 152, 264, 314, 363, 431, 488]}, "(0, ζ, 0)": {"ζ = 0": [0, 0, 0, 43, 80, 106, 153, 263, 313, 365, 430, 488], "ζ = 1/4*": [-4, 12, 14, 43, 80, 106, 153, 263, 313, 365, 430, 488], "ζ = 1/2*": [-6, 22, 26, 43, 80, 104, 152, 263, 313, 364, 431, 488], "ζ = 3/4*": [-7, 30, 35, 42, 81, 103, 152, 264, 314, 363, 431, 488], "ζ = 1": [-8, 34, 38, 41, 81, 102, 152, 264, 314, 363, 431, 488]}, "(0, 0, ζ)": {"ζ = 0": [0, 0, 0, 43, 90, 106, 153, 268, 313, 362, 431, 488], "ζ = 1/8*": [14, 18, 39, 51, 103, 113, 156, 267, 314, 361, 426, 485], "ζ = 1/4*": [30, 35, 64, 65, 96, 132, 188, 264, 316, 360, 416, 474], "ζ = 3/8*": [44, 50, 68, 81, 93, 127, 229, 269, 317, 358, 411, 454], "ζ = 1/2": [50, 56, 65, 87, 94, 124, 240, 278, 318, 357, 417, 436]}}, "density_of_states": {"bin_width_cm-1": 25, "percent_of_modes": [2, 12, 15, 14, 6, 3, 2, 1, 1, 2, 3, 4, 10, 0, 7, 2, 7, 2, 2, 4], "percent_imaginary": 0.3}, "mean_frequency_cm-1": null, "zero_point_energy_meV_per_atom": null, "vibrational_entropy_J_per_K_mol_atoms": null, "isochoric_heat_capacity_J_per_K_mol_atoms": null}, "ground_state": {"method": "r²SCAN+rVV10", "program": "our DFT code", "energy_above_hull_meV_per_atom": 113, "magnetic_order": "none"}, "notes_on_the_results": {"notes": ["There are imaginary modes at 2 of the 6 wavevectors that were calculated. The lowest calculated mode is 36i cm⁻¹ at q = (1/2, 1/2, 0). It has 89% of its kinetic energy on Si and 11% on Te, and moves the atoms mostly along c. Si moves furthest. So the crystal would distort at 0 K, unless zero-point motion prevents it. Heat can make such a structure stable, which harmonic phonons can't show.", "The sums over the modes don't count as values, since they need every mode to be real. With every imaginary mode, which is 0.3% of all, taken as a real one of the same size, the sums over the zone give a mean frequency of 204 cm⁻¹, a zero-point energy of 38.0 meV per atom, and at 298 K an entropy of 35.9 and a heat capacity of 22.3 J/(K·mol of atoms). The lowest gap in the spectrum runs from 319 to 355 cm⁻¹.", "The remaining notes are on the crystal's structure and ground state.", "Another structure of this formula, one from Alexandria in space group Cmc2_1, lies 55 meV per atom below the crystal."]}, "run_times": {"this_property": ["Our DFT code, r²SCAN+rVV10 single point (4 atoms, 480 k-points): 39 s on 4 vCPUs (Intel Xeon).", "Our DFT code, r²SCAN+rVV10 single point, 59 runs: from 8 s (4 atoms, 480 k-points) to 32 s (8 atoms, 240 k-points) on 16 vCPUs, summing to 18 min.", "Our DFT code, r²SCAN DFPT permittivity and Born charges with their ground state (4 atoms, 189 k-points, 750-point k-mesh for the density and further k-points of its own for the field's response): 90 s on 16 vCPUs (Intel Xeon).", "phonopy, phonon spectrum and thermal properties from given force constants (4 atoms): 2 s on 4 vCPUs (AMD EPYC).", "phonopy, phonon density of states from given force constants (4 atoms): 2 s on 4 vCPUs (AMD EPYC).", "phonopy, phonon dispersion from given force constants (4 atoms): 2 s on 4 vCPUs (AMD EPYC).", "Together these used 5.2 vCPU-hours."]}}